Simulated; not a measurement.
{"formula": "MgHfZnIn", "space_group": "Pmmm", "property": "optical response and colour of a metal", "method": {"name": "r²SCAN", "program": "dft", "known_error": "In our tests on 21 metals, its reflectance near 633 nm missed the measured one by 4 percentage points in the median, but by 19 to 28 in copper, TiN and AuAl₂, and in an earlier test by 38 in VN."}, "notes": ["The spectrum is that of independent particles, without local fields or spin–orbit coupling. The free electrons' damping isn't calculated, but taken as 0.1 eV. The transitions between bands are smeared by 0.1 eV, and their lifetimes, which would smooth peaks and dips, are left out.", "A reflectance is a flat surface's at normal incidence, and the colour is that of its mirror reflection in daylight. They and ε are means over polarisations. The film is free-standing and has that mean ε, and the sunlight is AM1.5G. The sphere is far smaller than the wavelength, and a value for a range is a mean over photon energy.", "The lowest plasmon is taken as the first energy at which ε₁ rises through zero with an ε₂ under 2, or under 5 if that zero is sharp. The strongest peak of energy loss can lie far higher. Over 8 eV ε₁ often grazes zero, so the plasmon can be many eV wide, and another zero could have counted. Its energy hasn't been tested against measurement."], "structure": {"cell": {"a": 4.134, "b": 4.313, "c": 4.303}, "sites": [["Mg", "1a", 0, 0, 0], ["Hf", "1g", 0, 0.5, 0.5], ["Zn", "1f", 0.5, 0.5, 0], ["In", "1d", 0.5, 0, 0.5]], "relaxed_in": "r²SCAN", "starting_structure": "a calculated one from the Alexandria database"}, "values": {"unscreened_plasma_energy_of_free_electrons_eV": 4.75, "least_unscreened_plasma_energy_over_polarisations_eV": 4.58, "polarisation_of_plasmon_and_onset": "none, as they are those of the mean ε", "lowest_plasmon_eV": 13.28, "interband_onset_eV": null, "reflectance_percent": {"450 nm": 51, "550 nm": 52, "633 nm": 53, "650 nm": 54}, "permittivity_at_633_nm": {"ε1": 3.7, "ε2": 20}, "interband_ε2": {"0.5 eV": 24, "0.75 eV": 23, "1 eV": 21, "1.25 eV": 20, "1.5 eV": 19, "2 eV": 20, "3 eV": 15, "5 eV": 11}, "colour_CIELAB": {"L*": 77, "a*": 1, "b*": 2, "C*": 2}, "sunlight_absorbed_by_an_opaque_piece_percent": 45, "daylight_through_a_10_nm_film_percent": 23, "width_of_hyperbolic_range_eV": 0.0, "absorption_of_a_small_sphere_in_water_um2_per_um3": {"400 to 700 nm": 14, "700 to 1350 nm": 5.9}, "mean_interband_ε2_from_800_to_2500_nm": 21}, "ground_state": {"method": "r²SCAN", "program": "dft", "energy_above_hull_meV_per_atom": 30, "magnetic_order": "none"}, "notes_on_the_results": {"notes": ["The free electrons' plasma energy is 4.75 eV (5.0 along a, 4.6 along b and 4.7 along c). The mean ε₁ first rises through zero at 1.13 eV, but with an ε₂ of 21 that is too damped to count as a plasmon. The lowest zero that is sharp, or has little loss, is the plasmon at 13.28 eV.", "The mean ε₂ of the transitions between bands is already over 1 at 0.3 eV, the lowest energy that is looked at, so no onset is given. A clear window, in which it stays under 1 just above the plasmon, is looked for only where the plasmon lies under 5 eV.", "At 633 nm, by axis, ε is −5.0 + 17i along a, 6.1 + 23i along b and 9.9 + 22i along c. Depending on the polarisation, it reflects 57% along a, 52% along b and 50% along c, a contrast of 7 points.", "The absorption of a small sphere of it in water has no strong, clear peak between 0.5 and 5 eV, but rises to 46 μm² per μm³ by 5 eV. The sphere's plasmon needs ε₁ near −3.5 and a small ε₂.", "From 1.28 eV to 3.53 eV, ε₁ is negative for one polarisation and positive for another, and that is the widest of several such stretches. But to count as hyperbolic it has to be larger in size than ε₂ in both, and no such range is 0.05 eV wide. Within that stretch it comes nearest at 1.72 eV, where ε is −7.7 + 21i along a, 10 + 24i along b and 12 + 15i along c."]}, "run_times": {"this_property": ["r²SCAN single point with independent-particle optics (4 atoms, 700 k-points, 175-point k-mesh for the optics, 60 bands, k·p interpolation between the k-points): 40 s on 4 vCPUs (AMD EPYC)."]}}